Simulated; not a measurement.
{"material": "amorphous SiO₂/largely crystalline HfO₂ with an oxide layer of Pa", "family": "dipole layers between amorphous silica and largely crystalline hafnia", "design": {"dopant": "Pa", "codopant": null, "share": 50}, "added_cations_1e14_per_cm2": {"Pa": 7.26}, "method": "Learned potentials made this structure. NEP89 quenched the two films, and PET-MAD relaxed them, and then, with every mass set to 25 u, melted the middle of the stack at 5000 K, held it at 3200 K for 4.5 ps, cooled it to 1400 K in 9 ps and then to 100 K, and relaxed it. r²SCAN at 500 eV (PAW, Γ point, dipole correction) then relaxed it for up to 12 steps, towards 0.12 eV/Å. Atoms tagged 0 stayed where the potentials put them, and those tagged 2 moved as one body. The undoped stacks' and crystalline oxides' values were calculated beforehand in the DFT code, with the same PAW files. A threshold shift is the vacuum step of a blank, which is the same stack with a layer of HfO₂, less this stack's.", "check_against_measurements": "This method missed its check: for six elements, differences between mean shifts were 0.32 V off, where 0.25 was allowed and predicting no change gives 0.44. That supports a large change's direction, and not its size. The other quantities are unchecked. No measured shift was compared for Pa.", "limits": "There is no silicon channel, gate metal or fixed charge, and the layer was put at the interface by hand. The potentials have no explicit long-range electrostatics. PET-MAD's energies favour large dipoles more than r²SCAN's do, so it probably exaggerates differences between layers. The slab's free faces can set its gap. The melt's height is fixed by an assumed volume for each oxide, which the added thickness mostly repeats.", "note": "This is one small glass. Its step scatters from glass to glass by 0.6 to 1.2 V, depending on the layer, so only the mean of many is a prediction. A state's shares are as the DFT code divides it among the atoms, and another division would give other shares.", "zero_of_the_shifts": "The blank only adds HfO₂ to HfO₂, which should shift nothing, yet its vacuum step lies 0.26 ± 0.05 V from that of the stack with no layer, for an unknown cause. So the zero of these shifts is unsure by about that much, and those from the blank were mostly more negative than the measured ones.", "threshold_shift_of_all_cells_V": {"mean": -0.263, "standard_error": 0.056, "cells": 127, "mean_from_the_stack_with_no_layer": 0.001}, "r2SCAN": {"vacuum_step_hafnia_less_silica_eV": -1.162, "slab_gap_eV": 2.349, "highest_filled_state_shares": {"O": 0.85, "Si": 0.01, "Hf": 0.01, "Pa": 0.13}, "lowest_empty_state_shares": {"O": 0.08, "Si": 0.0, "Hf": 0.0, "Pa": 0.91}, "threshold_shift_V": -0.515, "largest_force_left_eV_per_angstrom": 0.118, "dopants": {"Pa": {"effective_coordination_number": 5.09, "oxygen_bond_angstrom": 2.156, "share_of_its_oxygens_on_Si": 0.42, "share_of_its_oxygens_on_Hf": 0.5}}, "Si_O_Si_bridges": 39, "oxygens_on_one_Si": 18, "O_O_bonds": 0}, "structure_from_the_learned_potentials": {"cell_angstrom": [10.5, 10.5, 30.0], "elements": "O O O O Si O O Si Si Si O O Si O O O O Si Si O O O O O Si Si O Si O O O O O Si Si Si O Si Si Si Si O O O O O O Si O O O O O O O O O O Si Si Si O O Si O O Si O O O Si O O O Hf O O Hf O O O Hf O O Hf O Hf Hf O O O O Hf Hf Hf O O O Hf Hf O O O O O O O Hf Hf Hf Hf O O Hf Hf O O O O Hf O O Hf Hf O Hf O Hf O O O Hf O O O O O O Hf O O O O O O Pa O Pa Pa O O O O Pa O O Pa O O Pa Pa Pa O O O O O O O O O O", "tags": "0100101111100111011011101001101010000000011100100110101000010000011011102121121212222122211211122112222222111111122211111211211212121212222212111111111111111111111111111111", "positions_angstrom": [[6.782, 2.084, 7.53], [9.866, 7.887, 10.621], [2.41, 1.189, 8.327], [6.141, 0.869, 5.29], [2.524, 10.238, 10.738], [6.708, 7.78, 6.559], [9.396, 5.084, 13.436], [5.334, 2.265, 13.835], [0.269, 4.464, 9.587], [6.461, 8.62, 11.784], [4.121, 10.363, 10.83], [4.824, 8.987, 5.411], [7.979, 6.825, 6.977], [5.066, 2.035, 12.228], [4.77, 5.981, 9.979], [5.003, 7.903, 11.619], [10.348, 5.186, 8.212], [2.482, 2.34, 9.496], [8.425, 7.398, 9.965], [9.706, 1.882, 7.933], [4.518, 3.441, 14.693], [7.88, 2.765, 11.782], [8.008, 6.016, 10.738], [5.014, 4.557, 7.727], [5.399, 0.759, 11.272], [10.426, 5.354, 6.597], [1.465, 5.712, 6.145], [3.892, 0.19, 15.486], [2.079, 9.258, 9.462], [2.702, 5.34, 8.423], [9.648, 3.692, 10.423], [10.083, 3.88, 6.04], [5.033, 0.818, 14.488], [9.359, 0.531, 8.767], [7.016, 2.098, 5.917], [4.957, 0.007, 6.018], [5.346, 5.989, 5.469], [6.513, 0.741, 8.387], [1.21, 9.049, 8.051], [5.143, 7.518, 6.078], [9.977, 2.309, 6.386], [7.307, 8.492, 10.415], [10.381, 2.081, 12.506], [10.34, 5.56, 15.932], [9.336, 6.486, 6.101], [7.905, 10.429, 8.406], [1.262, 3.287, 9.171], [2.366, 6.455, 7.296], [0.948, 1.643, 6.051], [2.128, 1.334, 10.741], [6.075, 1.196, 9.869], [7.331, 5.355, 7.166], [7.404, 9.396, 15.7], [8.602, 1.874, 5.577], [3.759, 3.373, 9.67], [1.222, 7.476, 7.841], [6.362, 3.542, 5.517], [3.753, 7.246, 6.942], [2.174, 0.802, 6.731], [4.6, 6.355, 11.554], [5.979, 4.816, 6.447], [10.334, 9.829, 8.326], [5.356, 10.391, 7.616], [4.13, 4.898, 9.044], [1.809, 9.721, 6.703], [10.246, 10.431, 14.427], [10.063, 6.175, 14.469], [3.577, 0.885, 5.911], [9.406, 1.002, 10.311], [6.924, 5.547, 14.748], [9.37, 2.325, 11.29], [8.545, 7.534, 8.296], [7.69, 5.629, 22.883], [9.286, 4.254, 20.59], [2.438, 6.748, 23.18], [2.501, 6.932, 21.128], [7.378, 9.874, 19.477], [9.44, 1.496, 23.181], [9.303, 0.529, 17.503], [7.688, 8.155, 22.691], [2.572, 5.87, 16.363], [4.188, 4.164, 24.28], [4.18, 2.907, 22.697], [5.939, 8.12, 24.643], [2.438, 1.499, 23.181], [3.056, 6.245, 12.043], [5.94, 6.746, 23.175], [4.188, 9.413, 24.278], [2.441, 5.314, 24.71], [4.023, 7.178, 18.891], [5.443, 5.197, 12.307], [0.686, 8.154, 22.694], [7.861, 8.049, 20.458], [2.582, 0.494, 19.377], [4.004, 3.202, 20.613], [5.942, 5.312, 24.703], [0.687, 2.905, 22.699], [5.973, 7.276, 17.054], [6.33, 3.998, 15.954], [5.94, 1.497, 23.18], [9.44, 2.869, 24.651], [2.436, 8.121, 24.649], [5.939, 0.061, 24.706], [2.44, 0.063, 24.707], [4.188, 0.382, 22.888], [7.688, 2.904, 22.696], [5.787, 4.43, 20.193], [0.477, 3.145, 20.407], [5.704, 6.036, 18.702], [8.95, 2.562, 17.147], [4.001, 8.268, 20.594], [2.248, 4.083, 20.333], [0.708, 1.345, 19.322], [0.689, 9.41, 24.278], [7.69, 9.409, 24.276], [9.44, 0.059, 24.708], [9.479, 6.925, 21.086], [2.636, 1.634, 21.11], [6.87, 2.153, 16.815], [7.507, 3.346, 20.686], [5.936, 1.89, 20.989], [7.69, 0.38, 22.889], [0.742, 1.714, 14.27], [9.262, 0.464, 19.516], [9.438, 8.118, 24.646], [0.768, 7.852, 20.55], [5.903, 7.393, 20.904], [7.691, 4.163, 24.276], [1.879, 9.364, 11.949], [9.438, 5.312, 24.705], [4.573, 0.511, 16.982], [0.69, 4.161, 24.283], [8.04, 4.469, 17.099], [5.938, 2.872, 24.648], [4.558, 10.03, 19.655], [0.69, 0.378, 22.888], [0.691, 5.627, 22.889], [2.438, 2.871, 24.653], [9.441, 6.746, 23.176], [4.18, 8.157, 22.694], [7.889, 2.137, 19.115], [4.188, 5.631, 22.888], [9.397, 1.7, 21.118], [9.117, 7.741, 17.39], [5.188, 4.663, 17.408], [9.582, 9.23, 15.898], [1.035, 8.287, 15.836], [2.974, 5.148, 14.341], [2.633, 7.812, 17.006], [2.456, 0.846, 15.116], [0.871, 6.935, 18.744], [0.876, 5.594, 10.585], [4.023, 2.064, 18.964], [7.536, 4.741, 12.575], [4.005, 9.054, 15.491], [4.378, 6.563, 14.52], [1.142, 7.367, 11.608], [6.321, 10.204, 12.084], [9.746, 9.209, 20.223], [9.642, 5.791, 17.956], [6.295, 7.745, 15.113], [5.888, 0.891, 18.517], [6.798, 2.947, 14.106], [2.192, 9.385, 20.548], [7.65, 6.515, 19.169], [10.009, 2.493, 15.54], [10.298, 3.689, 18.328], [1.795, 3.621, 14.048], [2.236, 9.634, 17.881], [0.981, 6.538, 13.667], [7.042, 7.855, 13.072], [9.144, 7.493, 14.566]]}, "structure_after_r2SCAN": {"cell_angstrom": [10.5, 10.5, 30.0], "elements": "O O O O Si O O Si Si Si O O Si O O O O Si Si O O O O O Si Si O Si O O O O O Si Si Si O Si Si Si Si O O O O O O Si O O O O O O O O O O Si Si Si O O Si O O Si O O O Si O O O Hf O O Hf O O O Hf O O Hf O Hf Hf O O O O Hf Hf Hf O O O Hf Hf O O O O O O O Hf Hf Hf Hf O O Hf Hf O O O O Hf O O Hf Hf O Hf O Hf O O O Hf O O O O O O Hf O O O O O O Pa O Pa Pa O O O O Pa O O Pa O O Pa Pa Pa O O O O O O O O O O", "tags": "0100101111100111011011101001101010000000011100100110101000010000011011102121121212222122211211122112222222111111122211111211211212121212222212111111111111111111111111111111", "positions_angstrom": [[6.782, 2.084, 7.53], [9.889, 7.878, 10.588], [2.41, 1.189, 8.327], [6.141, 0.869, 5.29], [2.548, 10.252, 10.716], [6.708, 7.78, 6.559], [9.415, 5.225, 13.333], [5.417, 2.332, 13.813], [0.289, 4.475, 9.579], [6.505, 8.674, 11.724], [4.141, 10.404, 10.808], [4.824, 8.987, 5.411], [7.979, 6.825, 6.977], [5.095, 2.088, 12.214], [4.775, 6.023, 9.931], [5.042, 7.968, 11.558], [10.348, 5.186, 8.212], [2.485, 2.347, 9.492], [8.433, 7.405, 9.943], [9.706, 1.882, 7.933], [4.595, 3.498, 14.671], [7.925, 2.803, 11.776], [7.991, 6.031, 10.692], [5.014, 4.557, 7.727], [5.414, 0.806, 11.257], [10.426, 5.354, 6.597], [1.465, 5.712, 6.145], [4.022, 0.264, 15.452], [2.1, 9.255, 9.453], [2.702, 5.34, 8.423], [9.661, 3.71, 10.398], [10.083, 3.88, 6.04], [5.17, 0.881, 14.456], [9.359, 0.531, 8.767], [7.016, 2.098, 5.917], [4.957, 0.007, 6.018], [5.346, 5.989, 5.469], [6.513, 0.741, 8.387], [1.21, 9.049, 8.051], [5.143, 7.518, 6.078], [9.977, 2.309, 6.386], [7.344, 8.537, 10.363], [10.46, 2.121, 12.44], [10.327, 5.641, 15.862], [9.336, 6.486, 6.101], [7.905, 10.429, 8.406], [1.277, 3.299, 9.151], [2.366, 6.455, 7.296], [0.948, 1.643, 6.051], [2.128, 1.338, 10.734], [6.08, 1.239, 9.854], [7.331, 5.355, 7.166], [7.466, 9.403, 15.555], [8.602, 1.874, 5.577], [3.76, 3.384, 9.686], [1.222, 7.476, 7.841], [6.362, 3.542, 5.517], [3.753, 7.246, 6.942], [2.174, 0.802, 6.731], [4.629, 6.422, 11.497], [5.979, 4.816, 6.447], [10.334, 9.829, 8.326], [5.356, 10.391, 7.616], [4.13, 4.898, 9.044], [1.809, 9.721, 6.703], [10.372, 10.53, 14.371], [10.112, 6.263, 14.399], [3.577, 0.885, 5.911], [9.418, 1.005, 10.31], [6.997, 5.606, 14.628], [9.4, 2.342, 11.265], [8.545, 7.534, 8.296], [7.833, 5.798, 22.73], [9.443, 4.42, 20.38], [2.581, 6.917, 23.027], [2.643, 7.089, 20.977], [7.511, 10.017, 19.356], [9.583, 1.666, 23.028], [9.416, 0.648, 17.366], [7.831, 8.324, 22.538], [2.553, 5.954, 16.224], [4.331, 4.334, 24.127], [4.323, 3.077, 22.544], [6.082, 8.29, 24.49], [2.581, 1.669, 23.028], [3.083, 6.335, 11.982], [6.083, 6.916, 23.022], [4.331, 9.583, 24.125], [2.584, 5.483, 24.557], [4.162, 7.316, 18.759], [5.464, 5.29, 12.282], [0.828, 8.324, 22.541], [8.008, 8.187, 20.319], [2.723, 0.617, 19.225], [4.13, 3.358, 20.467], [6.085, 5.482, 24.55], [0.83, 3.075, 22.546], [6.143, 7.255, 16.929], [6.429, 4.1, 15.925], [6.082, 1.666, 23.027], [9.582, 3.039, 24.498], [2.579, 8.291, 24.496], [6.082, 0.23, 24.553], [2.583, 0.232, 24.554], [4.331, 0.552, 22.735], [7.831, 3.074, 22.543], [5.933, 4.553, 20.097], [0.642, 3.272, 20.234], [5.828, 6.158, 18.621], [9.081, 2.684, 17.01], [4.138, 8.418, 20.457], [2.389, 4.243, 20.154], [0.844, 1.46, 19.168], [0.831, 9.579, 24.126], [7.832, 9.579, 24.124], [9.582, 0.229, 24.555], [9.632, 7.08, 20.927], [2.744, 1.804, 20.956], [6.979, 2.265, 16.692], [7.688, 3.48, 20.536], [6.089, 2.012, 20.804], [7.832, 0.549, 22.736], [0.878, 1.783, 14.175], [9.406, 0.604, 19.377], [9.581, 8.288, 24.493], [0.917, 8.017, 20.404], [6.04, 7.536, 20.752], [7.833, 4.332, 24.123], [1.918, 9.361, 11.924], [9.581, 5.482, 24.552], [4.667, 0.608, 16.945], [0.832, 4.331, 24.13], [8.151, 4.574, 17.026], [6.081, 3.042, 24.495], [4.693, 10.176, 19.55], [0.832, 0.548, 22.735], [0.834, 5.796, 22.737], [2.58, 3.041, 24.5], [9.584, 6.915, 23.024], [4.323, 8.326, 22.541], [8.015, 2.25, 18.969], [4.331, 5.8, 22.736], [9.525, 1.878, 20.96], [9.235, 7.826, 17.31], [5.289, 4.724, 17.385], [9.635, 9.334, 15.813], [1.08, 8.383, 15.829], [3.061, 5.177, 14.267], [2.712, 7.881, 16.922], [2.598, 0.921, 15.047], [1.02, 7.087, 18.605], [0.913, 5.617, 10.559], [4.168, 2.192, 18.85], [7.563, 4.774, 12.533], [4.146, 9.127, 15.432], [4.424, 6.632, 14.5], [1.154, 7.391, 11.58], [6.352, 10.25, 12.049], [9.876, 9.348, 20.059], [9.743, 5.903, 17.902], [6.303, 7.8, 14.991], [6.021, 1.036, 18.475], [6.867, 3.053, 14.034], [2.33, 9.545, 20.434], [7.785, 6.612, 19.072], [10.157, 2.62, 15.417], [10.438, 3.792, 18.166], [1.923, 3.637, 13.9], [2.368, 9.71, 17.798], [1.053, 6.559, 13.612], [7.108, 7.874, 12.972], [9.262, 7.625, 14.461]]}, "run_times": ["melt and quench of 2 cells with the learned potential PET-MAD, 64 runs (172 atoms): 2,159 to 5,336 s each on 4 vCPUs (AMD EPYC, Intel Xeon).", "r²SCAN relaxation, 128 runs (172 atoms): 265 to 5,356 s each on 16 vCPUs (AMD EPYC, Intel Xeon).", "HSE06 single point, 4 runs (172 atoms): 489 to 1,378 s each on 16 vCPUs (AMD EPYC, Intel Xeon)."]}